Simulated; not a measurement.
{"formula": "PuNi2Si2", "space_group": "I4/mmm", "property": "electric field gradients and quadrupole couplings", "method": {"name": "r²SCAN", "program": "our DFT code", "known_error": "In our tests on 74 crystals, none a known magnet or with a U, 83 quadrupole couplings lay typically 10% from the measured ones, but small ones can be far off, and in four salts with nearly degenerate d orbitals Fe's Mössbauer splittings were mostly 1.6 to 3 times too large."}, "notes": ["The gradients are for atoms at rest. Vzz is the tensor's principal value of largest size. A coupling is the size of eQVzz/h, for the isotope's tabulated quadrupole moment Q (Stone, IAEA, INDC(NDS)-0833, 2021).", "Spin–orbit coupling is left out, which can move the gradients at and beside Pu. In our tests it moved some heavy elements' by next to nothing, and Bi's in Bi₂Se₃ by over half.", "The gradient at Ni is less sure than the known error says. In our repeats of gradients over 0.3 × 10²¹ V/m² that passed our other checks, our DFT code's and VASP's sizes differed by over a quarter at 17 of 48 sites of Ni and 12 of 44 of Ir, against 4% of all others.", "The gradients are those of the magnetic state, whose order, uneven filling of the orbitals or slight distortion can give a site a gradient or an asymmetry that the structure's symmetry forbids. Where it makes a site's atoms differ, the largest is given. An NQR line leaves out the hyperfine field of that order, which would split it.", "The remaining notes are on the crystal's structure and ground state.", "A partly filled 5f shell has several states in r²SCAN, and a calculation can end in one that is up to 0.1 eV per atom above the lowest, with another gap and another ranking of the magnetic orders. In our tests, r²SCAN's volumes for metals with moments on plutonium ran from 6% too small to 10% too large.", "The ground state's moments on plutonium are the spins alone, without the orbital moments that spin–orbit coupling brings. The real moments on plutonium, and their order, may be quite different, and in many such metals they vanish.", "DFT can miss strong correlation in the 5f bands of plutonium, so the real states at the Fermi level may be quite different.", "r²SCAN can give a metal moments that are too large, or that the real one lacks, and can choose the wrong order."], "caution": "Some of these results are doubtful; see the notes after them.", "structure": {"cell": {"a": 3.946, "c": 9.631}, "sites": [["Pu", "2a", 0, 0, 0], ["Ni", "4d", 0, 0.5, 0.25], ["Si", "4e", 0, 0, 0.3719]], "relaxed_in": "r²SCAN", "starting_structure": "a calculated one from the Materials Project"}, "values": {"sites": {"Pu": {"Vzz_1e21_V_per_m2": null}, "Ni": {"Vzz_1e21_V_per_m2": -0.85, "asymmetry": 0.45, "Vzz_axis": "along c", "isotope": "61Ni", "quadrupole_coupling_size_MHz": 3.32, "highest_NQR_line_MHz": 1.71}, "Si": {"Vzz_1e21_V_per_m2": 2.57, "asymmetry": 0.0}}}, "ground_state": {"method": "r²SCAN", "program": "our DFT code", "energy_above_hull_meV_per_atom": 0, "magnetic_order": "antiferromagnetic"}, "notes_on_the_results": {"notes": ["In 10²¹ V/m², Vzz comes out as +21.2 (asymmetry 0.07) at Pu. That isn't given as a value, since the f shell may be partly filled, and this calculation can't be relied on for which of its orbitals are filled.", "By Löwdin's projections, Ni's d orbitals hold 8.85 electrons, and dxy + dx²−y² − (dxz + dyz)/2 − dz² is +0.03, with z along the axis of Vzz. These counts move charge from anions to cations, so they compare only between sites with like neighbours, and to about 0.03 electron. A positive imbalance makes Vzz more positive, but uneven p orbitals, which aren't counted, often outweigh it.", "At Si, a coarser mesh of k-points may change the gradient by up to a quarter, or by 0.04 × 10²¹ V/m² where it is small.", "The remaining notes are on the crystal's structure and ground state.", "Learned potentials relaxed some other structures of this formula and put them higher, and DFT didn't calculate them, so one may still be lower."]}, "run_times": {"this_property": ["Our DFT code, r²SCAN single point with electric field gradients, 2 runs (10 atoms, spin-polarised): 51 s (1,400 k-points) and 99 s (2,640 k-points) on 16 vCPUs (AMD EPYC).", "Our DFT code, r²SCAN single point (10 atoms, 588 k-points, spin-polarised): 36 s on 16 vCPUs (AMD EPYC).", "Together these used 50 vCPU-minutes."]}}